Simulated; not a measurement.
{"formula": "Y3IrO6", "space_group": "R-3", "property": "elastic stiffness", "method": {"name": "r²SCAN, from the stresses under strains of about 1% with the atoms relaxed, at 0 K", "program": "dft", "known_error": "In our tests of r²SCAN on semiconductors and insulators without moments, the bulk modulus was typically 6% from the measured one (167 crystals), and the shear modulus 4%, mostly too high (57)."}, "notes": ["The constants are the independent ones, in Voigt's notation, with x along a and y in the plane of a and b.", "The first three moduli are a polycrystal's, as Hill's means of Reuss's and Voigt's bounds, and they give the sound speeds and the Debye temperature. The hydrostatic bulk modulus is a single crystal's, in the limit of zero pressure. The minimum conductivity is Cahill's estimate of what vibrations alone would carry in the same solid fully disordered, at high temperature, and isn't the crystal's.", "An elastically stable crystal can still have unstable vibrations.", "The values leave out spin–orbit coupling.", "The remaining notes are on the crystal's structure and ground state.", "In our tests on compounds of Rh, Ir, Pd, Pt or Au with oxygen or a halogen, the gap in r²SCAN was typically 30 to 50% narrower than HSE06's, which may itself be too wide.", "With spin–orbit coupling a gap in r²SCAN is usually too narrow, so it needn't be nearer the real one than the gap without."], "caution": "Some of these results are doubtful; see the notes after them.", "values": {"bulk_modulus_GPa": 104, "shear_modulus_GPa": 37.0, "young_modulus_GPa": 99.2, "poisson_ratio": 0.34, "elastically_stable": true, "elastic_constants_GPa": {"C11": 286, "C12": 141, "C13": 127, "C33": 85.8, "C44": 62.1, "C14": 0.9, "C15": 3.2}, "density_g_per_cm3": 6.83, "hydrostatic_bulk_modulus_GPa": 46.6, "bulk_modulus_bounds_GPa": [46.6, 161], "shear_modulus_bounds_GPa": [17.1, 56.9], "universal_anisotropy_index": 14, "bulk_over_shear_modulus": 2.81, "young_moduli_along_x_y_z_GPa": [72.6, 72.6, 9.7], "linear_compressibilities_along_x_y_z_per_TPa": [-10.0, -10.0, 41.5], "longitudinal_sound_speed_km_per_s": 4.74, "transverse_sound_speed_km_per_s": 2.33, "mean_sound_speed_km_per_s": 2.61, "debye_temperature_K": 327, "minimum_lattice_thermal_conductivity_W_per_m_K": 0.92}, "structure": {"cell": {"a": 9.669, "c": 9.996}, "sites": [["Y", "18f", 0.0464, 0.267, 0.1865], ["Ir", "3a", 0, 0, 0], ["Ir", "3b", 0, 0, 0.5], ["O", "18f", 0.0305, 0.197, 0.8939], ["O", "18f", 0.0366, 0.2094, 0.4017]], "relaxed_in": "r²SCAN", "starting_structure": "a calculated one from the Alexandria database"}, "ground_state": {"method": "r²SCAN", "program": "dft", "energy_above_hull_meV_per_atom": 78, "magnetic_order": "none"}, "notes_on_the_results": {"notes": ["The crystal is so anisotropic that its polycrystal's moduli are only a rough guide."]}, "run_times": {"this_property": ["r²SCAN relaxation in a fixed cell for the elastic constants, 5 runs (20 atoms, 81 k-points): from 15 s (1 step) to 2.6 min (4 steps) on 4 vCPUs, summing to 6.2 min."]}}